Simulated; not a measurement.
{"formula": "VPtSi", "space_group": "P6_3/mmc", "property": "band gap", "method": {"name": "HSE06, without phonons or spin–orbit coupling", "program": "dft", "known_error": "In our tests HSE06 closed several narrow gaps, of up to 0.3 eV, and an optical one of 0.75 eV. A zero can also be false where the real crystal has a lower symmetry."}, "notes": ["The remaining notes are on the crystal's structure and ground state.", "r²SCAN can give a metal moments that are too large, or that the real one lacks, and can choose the wrong order.", "r²SCAN's large moments on V made several metals' volumes over 5% too large in our tests."], "caution": "The crystal's structure or ground state is in some doubt; see the notes after the results.", "structure": {"cell": {"a": 4.243, "c": 5.421}, "sites": [["V", "2a", 0, 0, 0], ["Pt", "2c", "1/3", "2/3", 0.25], ["Si", "2d", "1/3", "2/3", 0.75]], "relaxed_in": "r²SCAN", "starting_structure": "a calculated one from the Alexandria database"}, "values": {"band_gap_eV": 0.0}, "ground_state": {"method": "r²SCAN", "program": "dft", "energy_above_hull_meV_per_atom": 92, "band_gap_eV": 0.0, "band_gap_with_spin_orbit_eV": 0.0, "magnetic_order": "antiferromagnetic"}, "notes_on_the_results": {"notes": ["The remaining notes are on the crystal's structure and ground state.", "The crystal lies 92 meV per atom above another structure of this formula, one built by analogy with a form of TaPtSi, in space group Pnma."]}, "run_times": {"this_property": ["HSE06 single point with band energies (6 atoms, 245 k-points, bands at 7 k-points, spin-polarised): 65 s on 16 vCPUs (Intel Xeon).", "HSE06 single point (6 atoms, 245 k-points, spin-polarised): 19 s on 16 vCPUs (AMD EPYC).", "Together these used 22 vCPU-minutes."]}}